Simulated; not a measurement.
{"subject": "A step of wet etching: the Si–Si bond of SiH₂F–SiH₃, attacked in water by peracetic acid, as an oxidant, with 3 further water molecules", "context": "The cluster is a free molecule that stands for one site of silicon, with no lattice to hold it. The etchant is met in mixtures of HF, H₂O₂ and acetic acid. Clusters and etchants are crossed systematically, so this needn't be a workable etch, and one step's rate isn't a film's etch rate.", "cluster_smiles": "F[SiH2:1][SiH3:2]", "etchant_smiles": "[OH:3][O:4]C(C)=O", "numbered_atoms": "1 is the centre, 2 leaves it, and 3 or an atom like it attacks, and parts from 4. Protons on N, O, S and halogens are free to move, so the names are of the starting forms.", "total_charge": 0, "method": {"search": "A learned potential (OrbMol-v2), with a correction for the solvent that we fitted to DFT, searched at random for the complexes, intermediates and saddles, with protons passing directly or by way of the other molecules. It kept only paths on which the named etchant breaks the named bond, though a water may bind the centre too, and which leave the cluster's other bonds whole. So an attack by another of the molecules, on another bond or on a capping group may be faster. Most of that search ran on a quicker network that we taught to copy the potential, which then refined the lowest. All structures are closed shells, so no path by way of radicals, or of the solid's own electrons and holes, was searched.", "structures_and_vibrations": "B3LYP-D4 in PySCF, in a C-PCM continuum of water with SMD's radii (but at least 2 Å for metals), then converged the lowest candidates, followed each saddle downhill to both its ends by relaxations in short steps, and gave the vibrations, by differences of its forces. Its basis is def2-SVP on H to F, and def2-TZVP on heavier atoms without the main groups' f functions, with diffuse functions on N, chalcogens and halogens. Every structure, vibration and energy here is from DFT or beyond. ", "energies": "Final energies are single points by PySCF, in the def2-TZVPD basis with density fitting, in SMD's continuum of water at 25 °C, with SMD18's radii for Br and I and at least 2 Å for each metal. Elements past Kr have def2's scalar-relativistic core potentials, and there is no other relativity, no spin–orbit coupling and no counterpoise correction. The second continuum is C-PCM, with 1.2 times the van der Waals radii (1.32 Å for H, and at least 2.4 Å for metals) and no surface tensions. The values in a vacuum are on the same structures. There most ions with two or more negative charges don't bind their last electrons, which only the basis holds in. CCSD(T) is a composite estimate of its basis limit in a vacuum, with ωB97M-V's solvation energy added: Hartree–Fock in quadruple zeta, MP2's correlation extrapolated from triple and quadruple zeta (both by PySCF), and Psi4's DLPNO-CCSD(T) less its local MP2 in triple zeta, with its normal cut-offs, but for a tight one on pairs and looser ones on triples. The bases are jun-cc-pV(n+d)Z for H, B to F and Al to Cl, cc-pwCVnZ for the d block, and aug-cc-pwCVnZ less its highest diffuse shell for the heavier p block, with core potentials from Cu on. The d block's outer cores and the heavier p block's d shells are correlated, and other cores are frozen. On 14 small reactions of ours, the local approximation was 0.014 eV (0.6% of their mean size) from canonical CCSD(T) on average, and at most 0.04 eV (3%), and bound every complex a little too weakly.", "charges_and_bond_orders": "Charges, Wiberg's bond orders (both in intrinsic atomic orbitals) and frontier levels are ωB97M-V's in SMD. Atoms are numbered by their lines in that point's own structure, and angles are in degrees.", "free_energies": "A free energy adds to each method's energy the zero-point and thermal terms of a rigid rotor and harmonic oscillator, with Grimme's free-rotor entropy for soft modes, at 1 mol/L. Each state is the lowest arrangement that was found for it, with no symmetry number or entropy of conformers, so values are for one bond. Changes of conformer and of hydrogen bonds, the moves of protons away from an intermediate's centre or within the reactants' and products' complexes, and a metal's uptake of water are all taken to be fast.", "barriers_and_rates": "The barrier is the largest rise in free energy along the path, from the separate reactants, their complex, or any intermediate that is reached before that rise's top. B3LYP-D4, with estimated thermal terms, judges which minima off the path are so reached. But where such a minimum seemed deep enough to raise the barrier, and its way in lay within about 30 kJ/mol of that top, ωB97M-V at 25 °C settles it for all methods. Every method's barrier is along the path that is lowest by ωB97M-V, which needn't be its own lowest. Rates are Eyring's, with no tunnelling or recrossing. The continuum is that of pure water at 25 °C at every temperature, which is a rough stand-in for a hot or concentrated bath, and its own entropy is counted in the energy. Bringing molecules together costs a gas's entropy here, so a barrier from the separate reactants probably grows too fast with temperature, by roughly 15 kJ/mol in 100 K, and these rates give no reliable activation energy."}, "known_errors": "These calculations missed their check against measurements, in every method. On 31 measured rates of molecules in water, ωB97M-V's barriers are 13 kJ/mol (17%) off on average, which is over a hundredfold in rate. It orders 49 of 53 clearly different pairs of molecules' rates rightly, but its differences are about as far off as the measured ones are large. Against 19 etch rates of Si, Ge and their compounds, each taken as one site's barrier, it's 27 kJ/mol (30%) off, and orders only 16 of 21 clear pairs rightly, so it doesn't predict selectivities. Its 22 activation energies are 30 kJ/mol (51%) too low on average. No molecule tested an oxidation, fluoride's attack on Si, or any bond of Si or Ge but Si–O, and nothing tested HfO₂, ZrO₂, a low-k film or any III–V compound but AlN. For Si–Si and Si–H bonds, ωB97M-V's barriers are 4 kJ/mol (5%) off on average against five etch rates of silicon, in baths with no oxidant. In our oxidations by peroxides, ωB97M-V is on average 14 kJ/mol (about 12% of the barrier) above CCSD(T) at 100 highest saddles whose O–O is over 1.7 Å, by up to 49, but on average level with it at 292 shorter ones. So a barrier with a long O–O is probably too high, and its choice between two mechanisms with unlike O–O lengths is unreliable. The products' complex is the lowest oxidised form that was found, which may lie further steps beyond the last saddle. In our own tests, three new searches in place of the one, with an earlier and less thorough way of following them up, moved 102 barriers by 4 kJ/mol (6%) on average, 13 of them by over 10, and by at most 26. Converging and vibrating the structures again in a triple-zeta basis on every atom moved 21 smaller cases' barriers by 1.2 kJ/mol (1.4%) on average, and by at most 4. The forces leave out the grid's response. Adding it, on a finer grid, moved 34 structures' free energies by 0.3 kJ/mol on average (0.4% of a typical barrier), and by at most 3.", "separate_reactants": {"about": "The zero of every level is the cluster alone at 1 mol/L, and the etchant together with its waters at 1 mol/L, each in the continuum.", "cluster": {"centre": "Si2", "centre's_charge": 0.93, "centre's_neighbours": [{"atoms": "Si2–Si3", "group": "SiH₃, which leaves", "length_ang": 2.348, "bond_order": 0.98, "charge": 0.37}, {"atoms": "Si2–F1", "group": "F", "length_ang": 1.64, "bond_order": 0.6, "charge": -0.6, "hydrogen_bonds_accepted": 0, "angle_from_the_leaving_atom": 109}, {"atoms": "Si2–H4", "group": "H", "length_ang": 1.483, "bond_order": 0.92, "charge": -0.16, "angle_from_the_leaving_atom": 113}, {"atoms": "Si2–H5", "group": "H", "length_ang": 1.483, "bond_order": 0.92, "charge": -0.16, "angle_from_the_leaving_atom": 113}], "highest_filled_eV": -10.294, "lowest_empty_eV": 0.876}, "etchant_with_its_waters": {"molecules": "C₂H₄O₃ + 3 H₂O", "highest_filled_eV": -11.032}}, "mechanism": "oxidation in several steps", "lowest_path_found": [{"point": "the reactants' complex", "molecules": "C₂H₄O₃ + Si₂H₅F + 3 H₂O", "free_energy_at_25_C_kJ_per_mol": {"ωB97M-V": 22.3, "PBE0-D3(BJ)": 24.5, "r²SCAN-D4": 23.2, "LC-ωPBE-D3(BJ)": 23.6, "ωB97M-V in C-PCM": 25.5}, "energy_without_thermal_terms_by_ωB97M-V_kJ_per_mol": -29.6, "centre": "Si2", "centre's_charge": 0.9, "centre's_neighbours": [{"atoms": "Si2–Si3", "group": "SiH₃, which leaves", "length_ang": 2.348, "bond_order": 0.98, "charge": 0.36}, {"atoms": "Si2–F1", "group": "F", "length_ang": 1.659, "bond_order": 0.56, "charge": -0.62, "hydrogen_bonds_accepted": 0, "angle_from_the_leaving_atom": 106}, {"atoms": "Si2–H12", "group": "H", "length_ang": 1.48, "bond_order": 0.92, "charge": -0.17, "angle_from_the_leaving_atom": 115}, {"atoms": "Si2–H13", "group": "H", "length_ang": 1.479, "bond_order": 0.92, "charge": -0.16, "angle_from_the_leaving_atom": 116}]}, {"point": "saddle 1", "what": "Between the two ends of its descents, Si2–O4 forms, H21 moves from O4 to O9 and H26 moves from O9 to O11.", "unstable_mode_per_cm": "503i", "that_mode_mostly_changes": ["O9–H26", "O11–H26"], "free_energy_at_25_C_kJ_per_mol": {"ωB97M-V": 37.9, "PBE0-D3(BJ)": 33.4, "r²SCAN-D4": 25.6, "LC-ωPBE-D3(BJ)": 35.6, "ωB97M-V in C-PCM": 47.5}, "energy_without_thermal_terms_by_ωB97M-V_kJ_per_mol": -10.8, "centre": "Si2", "centre's_charge": 0.92, "centre's_neighbours": [{"atoms": "Si2–Si3", "group": "SiH₃, which leaves", "length_ang": 2.356, "bond_order": 0.95, "charge": 0.31}, {"atoms": "Si2–F1", "group": "F", "length_ang": 1.736, "bond_order": 0.45, "charge": -0.68, "hydrogen_bonds_accepted": 0, "angle_from_the_leaving_atom": 95}, {"atoms": "Si2–O4", "group": "O(O)", "length_ang": 1.954, "bond_order": 0.38, "charge": -0.5, "hydrogen_bonds_accepted": 1, "angle_from_the_leaving_atom": 90}, {"atoms": "Si2–H12", "group": "H", "length_ang": 1.489, "bond_order": 0.88, "charge": -0.19, "angle_from_the_leaving_atom": 119}, {"atoms": "Si2–H13", "group": "H", "length_ang": 1.486, "bond_order": 0.9, "charge": -0.2, "angle_from_the_leaving_atom": 119}], "other_changing_bonds": [{"atoms": "O4–H21", "length_ang": 1.556, "bond_order": 0.17}, {"atoms": "O9–H21", "length_ang": 1.021, "bond_order": 0.67}, {"atoms": "O9–H26", "length_ang": 1.229, "bond_order": 0.4}, {"atoms": "O11–H26", "length_ang": 1.188, "bond_order": 0.44}]}, {"point": "intermediate 1", "what": "an adduct", "molecules": "Si₂C₂H₈O₃F⁻ + H₃O⁺ + 2 H₂O", "free_energy_at_25_C_kJ_per_mol": {"ωB97M-V": 36.0, "PBE0-D3(BJ)": 32.7, "r²SCAN-D4": 27.3, "LC-ωPBE-D3(BJ)": 33.8, "ωB97M-V in C-PCM": 45.6}, "energy_without_thermal_terms_by_ωB97M-V_kJ_per_mol": -15.4, "centre": "Si2", "centre's_charge": 0.91, "centre's_neighbours": [{"atoms": "Si2–Si3", "group": "SiH₃, which leaves", "length_ang": 2.35, "bond_order": 0.96, "charge": 0.33}, {"atoms": "Si2–F1", "group": "F", "length_ang": 1.715, "bond_order": 0.47, "charge": -0.66, "hydrogen_bonds_accepted": 0, "angle_from_the_leaving_atom": 98}, {"atoms": "Si2–O4", "group": "O(O)", "length_ang": 2.051, "bond_order": 0.32, "charge": -0.46, "hydrogen_bonds_accepted": 1, "angle_from_the_leaving_atom": 86}, {"atoms": "Si2–H12", "group": "H", "length_ang": 1.486, "bond_order": 0.89, "charge": -0.19, "angle_from_the_leaving_atom": 118}, {"atoms": "Si2–H13", "group": "H", "length_ang": 1.482, "bond_order": 0.91, "charge": -0.19, "angle_from_the_leaving_atom": 120}]}, {"point": "saddle 2", "what": "Between the two ends of its descents, Si3–O4 forms, Si2–Si3 breaks, O4–O5 breaks, H24 moves from O10 to O8 and H26 moves from O11 to O10.", "unstable_mode_per_cm": "495i", "that_mode_mostly_changes": ["O4–O5", "Si3–O4"], "free_energy_at_25_C_kJ_per_mol": {"ωB97M-V": 76.2, "PBE0-D3(BJ)": 61.5, "r²SCAN-D4": 28.0, "LC-ωPBE-D3(BJ)": 93.9, "ωB97M-V in C-PCM": 87.0}, "energy_without_thermal_terms_by_ωB97M-V_kJ_per_mol": 23.7, "centre": "Si2", "centre's_charge": 1.05, "centre's_neighbours": [{"atoms": "Si2–Si3", "group": "SiH₃, which leaves", "length_ang": 2.45, "bond_order": 0.71, "charge": 0.35}, {"atoms": "Si2–F1", "group": "F", "length_ang": 1.723, "bond_order": 0.45, "charge": -0.66, "hydrogen_bonds_accepted": 0, "angle_from_the_leaving_atom": 87}, {"atoms": "Si2–O4", "group": "O(O)", "length_ang": 1.772, "bond_order": 0.55, "charge": -0.55, "hydrogen_bonds_accepted": 1, "angle_from_the_leaving_atom": 72}, {"atoms": "Si2–H12", "group": "H", "length_ang": 1.486, "bond_order": 0.89, "charge": -0.21, "angle_from_the_leaving_atom": 123}, {"atoms": "Si2–H13", "group": "H", "length_ang": 1.487, "bond_order": 0.89, "charge": -0.21, "angle_from_the_leaving_atom": 122}], "other_changing_bonds": [{"atoms": "Si3–O4", "length_ang": 2.546, "bond_order": 0.18}, {"atoms": "O4–O5", "length_ang": 1.655, "bond_order": 0.7}, {"atoms": "O10–H26", "length_ang": 1.442, "bond_order": 0.24}, {"atoms": "O11–H26", "length_ang": 1.06, "bond_order": 0.59}]}, {"point": "the products' complex", "molecules": "Si₂H₅OF + C₂H₄O₂ + 3 H₂O", "free_energy_at_25_C_kJ_per_mol": {"ωB97M-V": -517.6, "PBE0-D3(BJ)": -491.4, "r²SCAN-D4": -500.1, "LC-ωPBE-D3(BJ)": -507.9, "ωB97M-V in C-PCM": -511.6}, "energy_without_thermal_terms_by_ωB97M-V_kJ_per_mol": -576.6, "centre": "Si2", "centre's_charge": 1.44, "centre's_neighbours": [{"atoms": "Si2–Si3", "group": "SiH₃(O), which leaves", "length_ang": 3.137, "bond_order": 0, "charge": 1.02}, {"atoms": "Si2–F1", "group": "F", "length_ang": 1.624, "bond_order": 0.61, "charge": -0.59, "hydrogen_bonds_accepted": 0}, {"atoms": "Si2–O4", "group": "O(Si)", "length_ang": 1.633, "bond_order": 0.75, "charge": -1.01, "hydrogen_bonds_accepted": 1}, {"atoms": "Si2–H12", "group": "H", "length_ang": 1.468, "bond_order": 0.89, "charge": -0.18}, {"atoms": "Si2–H13", "group": "H", "length_ang": 1.471, "bond_order": 0.88, "charge": -0.19}]}], "barrier": {"at_25_C_kJ_per_mol": {"ωB97M-V": 76.2, "PBE0-D3(BJ)": 61.5, "r²SCAN-D4": 28.0, "LC-ωPBE-D3(BJ)": 93.9, "ωB97M-V in C-PCM": 87.0}, "range_over_the_methods_kJ_per_mol": 65.9, "that_range_as_percent_of_ωB97M-V's_barrier": 86, "by_ωB97M-V_it_runs": "from the separate reactants to saddle 2", "its_parts_by_ωB97M-V_kJ_per_mol": {"energy_in_a_vacuum": 95.9, "the_continuum": -72.3, "zero_point_energy": 1.4, "thermal_enthalpy": -1.1, "minus_T_times_entropy": 52.3}, "the_same_rise_by_the_structures'_B3LYP-D4_kJ_per_mol": 58.3}, "rates": [{"celsius": 25, "barrier_by_ωB97M-V_kJ_per_mol": 76.2, "log10_of_the_rate_per_second_with_1_mol_per_L_of_etchant": {"ωB97M-V": -0.6, "PBE0-D3(BJ)": 2.0, "r²SCAN-D4": 7.9, "LC-ωPBE-D3(BJ)": -3.7, "ωB97M-V in C-PCM": -2.5}, "log10_of_the_dilute_rate_constant_from_the_separate_reactants_by_ωB97M-V_L_per_mol_s": -0.6}, {"celsius": 80, "barrier_by_ωB97M-V_kJ_per_mol": 86.3, "log10_of_the_rate_per_second_with_1_mol_per_L_of_etchant": {"ωB97M-V": 0.1, "PBE0-D3(BJ)": 2.3, "r²SCAN-D4": 7.2, "LC-ωPBE-D3(BJ)": -2.5, "ωB97M-V in C-PCM": -1.5}}], "other_minima": [{"point": "intermediate 2", "what": "an adduct", "molecules": "C₂H₄O₃ + Si₂H₇OF + 2 H₂O", "free_energy_at_25_C_kJ_per_mol": {"ωB97M-V": 22.3, "PBE0-D3(BJ)": 25.9, "r²SCAN-D4": 26.0, "LC-ωPBE-D3(BJ)": 23.2, "ωB97M-V in C-PCM": 31.1}, "energy_without_thermal_terms_by_ωB97M-V_kJ_per_mol": -34.0, "centre": "Si2", "centre's_charge": 0.88, "centre's_neighbours": [{"atoms": "Si2–Si3", "group": "SiH₃, which leaves", "length_ang": 2.347, "bond_order": 0.98, "charge": 0.35}, {"atoms": "Si2–F1", "group": "F", "length_ang": 1.716, "bond_order": 0.48, "charge": -0.62, "hydrogen_bonds_accepted": 1, "angle_from_the_leaving_atom": 98}, {"atoms": "Si2–O11", "group": "OH₂", "length_ang": 2.248, "bond_order": 0.24, "charge": -0.74, "hydrogen_bonds_accepted": 0, "angle_from_the_leaving_atom": 84}, {"atoms": "Si2–H12", "group": "H", "length_ang": 1.475, "bond_order": 0.92, "charge": -0.17, "angle_from_the_leaving_atom": 121}, {"atoms": "Si2–H13", "group": "H", "length_ang": 1.477, "bond_order": 0.92, "charge": -0.16, "angle_from_the_leaving_atom": 118}]}], "net_reaction": {"about": "That bond's reaction with the neutral reagent, between separate molecules in the continuum with no explicit water, each at 1 mol/L but for water, which is pure. The path's own products may differ from these, as by taking up water. Against eight measured equilibria, ωB97M-V's net reactions are 28 kJ/mol (109%) too favourable for the four in which HF replaces a borate's OH, and 6 (47%) off on average for the rest.", "smiles": "CC(=O)OO + F[SiH2][SiH3] >> CC(=O)O + F[SiH2]O[SiH3]", "free_energy_at_25_C_kJ_per_mol": {"ωB97M-V": -539.2, "PBE0-D3(BJ)": -510.3, "r²SCAN-D4": -518.0, "LC-ωPBE-D3(BJ)": -528.2, "CCSD(T)": -546.9, "ωB97M-V in C-PCM": -539.6}, "energy_without_thermal_terms_by_ωB97M-V_kJ_per_mol": -548.0}, "other_saddles_or_held_points": {"about": "These are the structures' own B3LYP-D4 energies, with no thermal terms, above the reactants' complex. None is on the paths above.", "list": [{"between": ["the reactants' complex", "intermediate 2"], "is_a_saddle": false, "energy_kJ_per_mol": 14.0, "changing_bonds_ang": ["Si–O 3.37"]}]}, "starts_in_the_search": 7053, "series": ["Si–SiH₃, with H or F on the centre, in which what changes is the number of F groups on the centre", "SiH₂F–SiH₃ with each etchant"], "structures_ang": {"the separate cluster": ["F 0.768 0.328 -2.106", "Si 0.997 -0.154 -0.556", "Si -1.007 0.138 0.632", "H 2.106 0.674 -0.023", "H 1.417 -1.574 -0.622", "H -2.090 -0.667 0.011", "H -0.794 -0.316 2.031", "H -1.397 1.571 0.634"], "the reactants' complex": ["F 3.618 -0.795 -2.673", "Si 2.427 -0.479 -1.561", "Si 0.616 -1.842 -2.174", "O 0.579 0.133 0.127", "O 0.593 -0.695 1.287", "C -0.634 -1.170 1.606", "C -0.542 -2.123 2.757", "O -1.647 -0.865 1.012", "O 0.645 2.504 1.078", "O -2.346 0.937 -1.022", "O -1.543 3.419 -0.194", "H 2.202 0.974 -1.722", "H 3.073 -0.817 -0.275", "H 1.015 -2.780 -3.258", "H -0.507 -1.005 -2.672", "H 0.143 -2.642 -1.017", "H -1.893 0.704 -1.847", "H -0.696 -3.140 2.361", "H -1.353 -1.902 3.465", "H 0.433 -2.073 3.257", "H 0.645 1.083 0.520", "H 1.421 3.004 0.782", "H -1.888 2.544 -0.509", "H -1.984 0.313 -0.356", "H -2.236 3.774 0.383", "H -0.140 2.937 0.643"], "saddle 1": ["F 3.105 -0.548 -2.721", "Si 2.002 -0.332 -1.398", "Si 0.579 -2.096 -2.040", "O 0.761 0.172 0.025", "O 0.737 -0.775 1.104", "C -0.500 -1.187 1.416", "C -0.471 -2.196 2.524", "O -1.508 -0.794 0.854", "O 0.751 2.521 1.072", "O -2.010 1.124 -1.073", "O -1.255 3.343 0.008", "H 1.667 1.061 -1.804", "H 3.039 -0.585 -0.363", "H 1.245 -3.062 -2.958", "H -0.611 -1.560 -2.762", "H 0.058 -2.882 -0.887", "H -1.738 0.426 -0.430", "H -0.774 -3.168 2.103", "H -1.210 -1.907 3.285", "H 0.526 -2.287 2.973", "H 0.830 1.582 0.679", "H 1.534 3.016 0.780", "H -1.631 2.500 -0.429", "H -2.966 1.011 -1.186", "H -1.902 3.631 0.675", "H -0.259 2.992 0.554"], "intermediate 1": ["F 3.290 -0.719 -2.525", "Si 2.108 -0.406 -1.322", "Si 0.528 -1.999 -2.020", "O 0.720 0.172 0.073", "O 0.671 -0.721 1.191", "C -0.575 -1.124 1.497", "C -0.553 -2.107 2.628", "O -1.573 -0.746 0.913", "O 0.684 2.431 1.015", "O -2.206 1.033 -1.128", "O -1.378 3.374 -0.096", "H 1.884 1.011 -1.711", "H 2.994 -0.704 -0.172", "H -0.642 -1.311 -2.634", "H 0.012 -2.815 -0.887", "H 1.072 -2.943 -3.036", "H -1.868 0.390 -0.464", "H -0.769 -3.103 2.209", "H -1.351 -1.852 3.338", "H 0.421 -2.131 3.133", "H 0.742 1.417 0.599", "H 1.471 2.927 0.733", "H -1.750 2.546 -0.510", "H -1.728 0.822 -1.944", "H -2.048 3.678 0.536", "H -0.154 2.882 0.586"], "saddle 2": ["F 3.816 -0.511 1.949", "Si 2.412 -0.709 0.970", "Si 1.348 0.980 2.389", "O 0.777 -0.430 0.348", "O 0.443 -1.322 -1.005", "C 0.178 -0.578 -2.052", "C 0.005 -1.396 -3.310", "O 0.090 0.649 -2.047", "O -1.595 -1.179 1.420", "O -1.054 2.320 -0.260", "O -2.754 1.001 1.015", "H 2.280 -2.168 1.224", "H 3.113 -0.361 -0.294", "H -0.122 1.158 2.426", "H 1.955 2.283 1.995", "H 1.786 0.679 3.783", "H -0.688 -0.988 1.064", "H -0.910 -1.065 -3.822", "H 0.864 -1.184 -3.967", "H -0.038 -2.472 -3.105", "H -2.317 0.052 1.178", "H -1.944 -1.902 0.876", "H -1.456 2.988 -0.838", "H -0.573 1.697 -0.865", "H -3.554 0.879 0.474", "H -2.064 1.578 0.454"], "the products' complex": ["F 2.377 3.105 0.708", "Si 1.085 2.230 0.258", "Si 2.370 -0.508 -0.573", "O 1.533 0.660 0.269", "O -1.615 0.843 -0.567", "C -1.326 -0.162 -1.372", "C -1.111 0.253 -2.799", "O -1.238 -1.326 -0.985", "O -2.111 0.276 1.913", "O 0.323 -0.642 2.705", "O -0.573 -2.795 1.281", "H 0.063 2.456 1.287", "H 0.744 2.687 -1.098", "H 1.920 -0.505 -1.983", "H 3.819 -0.210 -0.502", "H 2.078 -1.805 0.069", "H 0.885 -0.176 2.062", "H -2.035 0.708 -3.186", "H -0.829 -0.609 -3.414", "H -0.324 1.022 -2.841", "H -1.804 0.553 0.393", "H -2.364 1.098 2.362", "H -1.239 0.013 2.310", "H 0.108 -1.497 2.256", "H 0.107 -3.401 0.950", "H -0.844 -2.268 0.496"], "intermediate 2": ["F 2.752 0.109 -0.075", "Si 1.495 0.982 -0.852", "Si 0.734 2.182 1.015", "O -0.106 -1.755 2.431", "O -0.433 -2.358 1.175", "C -1.215 -1.579 0.401", "C -1.566 -2.279 -0.876", "O -1.576 -0.465 0.726", "O -2.499 1.203 -1.299", "O 2.478 -1.432 2.169", "O -0.080 2.159 -1.942", "H 0.737 -0.179 -1.357", "H 2.343 1.680 -1.841", "H -0.706 2.529 0.939", "H 0.980 1.418 2.266", "H 1.505 3.454 1.107", "H 0.897 -1.643 2.335", "H -1.083 -3.260 -0.956", "H -1.259 -1.635 -1.713", "H -2.660 -2.394 -0.915", "H -3.062 1.892 -0.915", "H -2.270 0.608 -0.549", "H 2.638 -0.909 1.356", "H 2.937 -2.274 2.026", "H 0.024 2.106 -2.905", "H -1.007 1.838 -1.750"]}, "run_times": ["search by a learned potential (OrbMol-v2) plus a model of solvation (26 atoms): 780 s on 32 vCPUs (Intel Xeon).", "convergence of saddles, with the descents to their ends, by B3LYP-D4 in C-PCM water, in PySCF, 4 runs (26 atoms): 569 to 1,240 s each on 8 vCPUs (Intel Xeon).", "relaxation of the lowest candidates by B3LYP-D4 in C-PCM water, in PySCF, 4 runs (26 atoms): 349 to 491 s each on 8 vCPUs (AMD EPYC, Intel Xeon).", "vibrations by B3LYP-D4 in C-PCM water, in PySCF, 7 runs (18 to 26 atoms): 214 to 865 s each on 16 vCPUs (AMD EPYC, Intel Xeon).", "search by a learned potential (OrbMol-v2) plus a model of solvation, 4 runs (8 to 9 atoms): 22 to 279 s each on 4 vCPUs (AMD EPYC).", "relaxation of the lowest candidates by B3LYP-D4 in C-PCM water, in PySCF, 5 runs (8 to 18 atoms): 18 to 246 s each on 4 vCPUs (AMD EPYC).", "vibrations by B3LYP-D4 in C-PCM water, in PySCF, 4 runs (8 to 9 atoms): 50 to 114 s each on 4 vCPUs (AMD EPYC).", "search by a learned potential (OrbMol-v2) plus a model of solvation (18 atoms): 634 s on 16 vCPUs (AMD EPYC).", "def2-TZVPD single points in PySCF, in four functionals in SMD water, and in ωB97M-V also in C-PCM and a vacuum, 11 runs (8 to 26 atoms): 44 to 1,099 s each on 4 vCPUs (AMD EPYC)."]}